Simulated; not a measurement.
{"formula": "CrIrSbO6", "space_group": "P4_2nm", "property": "effective masses", "method": {"name": "r²SCAN+U without spin–orbit coupling or phonons, as the bare bands' conductivity masses, averaged over each edge's carriers at 300 K", "program": "The DFT code and BoltzTraP2 26.3.1"}, "notes": ["A carrier's mass is the harmonic mean over directions.", "The distance to the next band is the least at one k-point, among the states within 0.1 eV of the edge.", "A density-of-states mass is that of one band with both spins which would hold as many carriers.", "Spin–orbit coupling on its heavy atoms can change the masses markedly.", "The moments are held in their order, which a real crystal may have lost at 300 K. Another order, even of nearly the same energy, can halve or double a heavy mass.", "These masses can depend strongly on the U, and with the same U two codes differed by a quarter in one of our tests. Real carriers in such a crystal may hop as small polarons, which are left out.", "The remaining notes are on the crystal's structure and ground state.", "The magnetic orders were compared without spin–orbit coupling, which is strong on Ir, and can change which is lowest.", "r²SCAN+U can choose the wrong magnetic order, or give one to a crystal that really has none."], "caution": "Some of these results are doubtful; see the notes after them.", "values": {"electron_mass_mₑ": 6.0, "electron_masses_by_direction_mₑ": {"in the ab plane": 4.7, "along c": 13}, "electron_density_of_states_mass_mₑ": 7.3, "effective_density_of_conduction_states_at_300_K_per_cm3": 5e+20, "conduction_bottom_at": "X", "distance_to_the_next_conduction_band_of_its_spin_eV": 0.0, "distance_to_the_conduction_bottom_of_the_other_spin_eV": 1.35, "hole_mass_mₑ": 3.4, "hole_masses_by_direction_mₑ": {"in the ab plane": 2.4, "along c": 21}, "hole_density_of_states_mass_mₑ": 5.0, "effective_density_of_valence_states_at_300_K_per_cm3": 2.8e+20, "valence_top_at": "Γ", "distance_to_the_next_valence_band_of_its_spin_eV": 0.0, "distance_to_the_valence_top_of_the_other_spin_eV": 0.3}, "structure": {"cell": {"a": 4.565, "c": 9.314}, "sites": [["Cr", "2a", 0, 0, 0], ["Ir", "2a", 0, 0, 0.3341], ["Sb", "2a", 0, 0, 0.6671], ["O", "4c", 0.1926, 0.1926, 0.1642], ["O", "4c", 0.1951, 0.1951, 0.5014], ["O", "4c", 0.1948, 0.1948, 0.8353]], "relaxed_in": "r²SCAN+U (U = 1 eV on Cr)", "starting_structure": "a calculated one from the Alexandria database"}, "ground_state": {"method": "r²SCAN+U", "program": "dft", "energy_above_hull_meV_per_atom": 35, "magnetic_order": "ferrimagnetic"}, "notes_on_the_results": {"notes": ["Two bands of one spin meet at the conduction bottom, to within 5 meV.", "Two bands of one spin meet at the valence top, to within 5 meV.", "The gap of these bands, 0.33 eV, is well under HSE06's, 1.55, but HSE06 can overstate the gaps of such compounds, so either may be the nearer.", "The real crystal may be a metal, without these band edges.", "The remaining notes are on the crystal's structure and ground state.", "The crystal has moments on Ir, which has no U, and in our tests on such compounds the gap in r²SCAN+U was typically a third of HSE06's."], "on_the_method": {"known_error": "We have no test on magnets or on bands as narrow as its electrons' and holes', whose masses depend strongly on the functional and the U, and whose real carriers often hop as small polarons."}}, "run_times": {"this_property": ["r²SCAN+U single point with band energies, 5 runs (18 atoms, 196 k-points, spin-polarised): from 18 s (bands at 40 k-points) to 71 s (bands at 320 k-points) on 16 vCPUs (AMD EPYC), summing to 3.9 min.", "r²SCAN+U single point with band energies (18 atoms, 196 k-points, bands at 1 k-point, spin-polarised): 70 s on 4 vCPUs (Intel Xeon).", "BoltzTraP2, band interpolation and Boltzmann transport (18 atoms, 6 bands, 340 irreducible k-points): 5 s on 4 vCPUs (AMD EPYC).", "Together these used 68 vCPU-minutes."]}}